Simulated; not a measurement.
{"formula": "Ag7Au2In2", "space_group": "C2/m", "property": "Bader charges", "method": {"name": "r²SCAN, with Bader's analysis of the density", "program": "our DFT code", "known_error": "In our tests on over 100 crystals, our DFT code's and VASP's mean charges of an element differed by 0.01 e in the median, and by about 0.3 e at most, in perchlorates, where our DFT code's match a calculation with all the electrons."}, "notes": ["Sites are numbered by element in the order of the structure's list, and are given only where an element's atoms differ by 0.05 e or more.", "A Bader charge is not an oxidation state: in a salt it's usually smaller, and in an alloy it also counts how the atoms share the space.", "Our own script averages the atoms' charges, and gives any maximum of the density on a bond between two like atoms of a non-metal or metalloid to those atoms.", "Electrons between the atoms, as in an electride, count as an atom's unless the density has a maximum there.", "The values leave out spin–orbit coupling."], "values": {"mean_charges_e": {"Ag": -0.02, "Au": -0.5, "In": 0.55}, "charges_of_unlike_sites_e": {"Ag1": 0.02, "Ag2": 0.07, "Ag3": -0.06}, "mean_basin_volumes_Å3": {"Ag": 18.2, "Au": 21.6, "In": 18.9}}, "structure": {"cell": {"a": 9.564, "b": 9.639, "c": 5.048, "beta": 116.23}, "sites": [["Ag", "2a", 0, 0, 0], ["Ag", "4i", 0.4135, 0, 0.188], ["Ag", "8j", 0.1681, 0.2446, 0.1645], ["Au", "4i", 0.246, 0, 0.556], ["In", "4h", 0, 0.1989, 0.5]], "relaxed_in": "r²SCAN", "starting_structure": "a calculated one from the Alexandria database"}, "ground_state": {"method": "r²SCAN", "program": "our DFT code", "energy_above_hull_meV_per_atom": 97, "magnetic_order": "none"}, "run_times": {"this_property": ["Our DFT code, r²SCAN single point with Bader charges (11 atoms, 486 k-points): 18 s on 16 vCPUs (AMD EPYC)."]}}